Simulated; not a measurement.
{"formula": "BiTeI", "space_group": "P3m1", "property": "the band gap as a Kohn–Sham gap plus an explicit derivative discontinuity", "method": {"name": "the GLLB-SC potential, starting from the crystal as relaxed in r²SCAN+rVV10", "program": "GPAW 26.7.0", "run_in": "GLLB-SC", "in_general": "Kuisma and colleagues' potential (2010) models exact exchange, and jumps when an electron is added. It runs self-consistently on the ground state's structure, in any antiferromagnetic order, without spin–orbit coupling. Against measured gaps (Tran and Blaha's list, 2017), at measured cells, ours err by 0.35 eV without bias for 29 common s–p semiconductors. They average 0.8 eV too high for 19 wide-gap insulators, and 0.9 too low for four copper(I) compounds. GPAW gives the levels and the discontinuity, and our own scripts find the band edges. Any check in JDFTx uses pseudopotentials from an atomic solver of our own, since it can't read GPAW's files.", "caveats": ["It is sometimes given in P3, a subgroup of this structure's P3m1."]}, "values": {"band_gap_in_GLLB-SC_in_eV": 2.09, "excess_of_the_least_direct_gap_over_the_band_gap_in_GLLB-SC_in_eV": 0.05}, "structure": {"cell": {"a": 4.357, "c": 7.012}, "sites": [["Bi", "1a", 0, 0, 0], ["Te", "1b", "1/3", "2/3", 0.2426], ["I", "1c", "2/3", "1/3", 0.7005]], "relaxed_in": "r²SCAN+rVV10", "starting_structure": "a calculated one from the Materials Project"}, "notes_on_the_results": {"notes": ["Band gap in GLLB-SC, by GPAW, on the structure that r²SCAN+rVV10 gave: 2.09 eV, indirect, from a point near k = (0.04, 0.03, 0.5) to A. At their nearest, the two edges' k-points lie 0.10 Å⁻¹ apart. The least direct gap is 2.13 eV, at A. Here k is in the reciprocal axes of the conventional cell.", "The Kohn–Sham levels lie 1.47 eV apart, and the derivative discontinuity raises the empty ones by 0.62 eV.", "Band gap in r²SCAN+rVV10 itself, by our DFT code in the ground state: 1.47 eV, indirect, from a point near k = (0.04, 0.02, 0.49) to A."]}, "run_times": {"this_calculation": ["GPAW, GLLB-SC ground state and band-edge search (3 atoms, 108 k-points): 21 s on 16 vCPUs (AMD EPYC)."]}}